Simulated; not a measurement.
{"property": "core-level binding energies and their shifts (XPS)", "surface": "bare Ru(0001)", "species": "CH3 (methyl radical), adsorbed whole. Its C is bonded to 3 Ru of the surface, in a hollow with no atom of the next layer beneath it.", "structure_from": "r²SCAN+rVV10 in our DFT code relaxed it, after a search with a learned potential. It's the lowest structure found in which the adsorbate stays whole, and its reactions, which may lead lower, weren't searched for. In that functional it lies at -2.44 eV from the clean slab and the free adsorbate.", "series": ["Core levels after adsorption of CHx on bare Ru(0001), changing the number of H", "Core levels after adsorption of the radicals CH3, NH2, OH and F on bare Ru(0001), changing the element", "Core levels after adsorption of CH3 on the close-packed faces of bare metals, changing the metal", "Core levels after adsorption of CH3 on the metals, nitrides and oxides that meet in selective deposition, changing the surface", "Core levels after adsorption of CH3 on Ru(0001), changing how the surface is ended"], "slab": "The slab was cut from the bulk crystal, with 4 atomic layers. The lowest 2 are held at the bulk's places. Here its cell has 64 Ru, C and 3 H in all, on 1.01 nm², which makes 0.99 of the added species per nm².", "definition": "A binding energy is the energy that takes one electron out of that atom's core shell, with the other electrons relaxed and the nuclei held, as in the main line of an X-ray photoelectron spectrum (XPS). It counts from the Fermi level. For a shift from a gas, the clean face's work function is added. A shift is this line less the other, so that a positive one is a higher binding energy. Its initial-state part is the change in the depth of the shell's Kohn–Sham level without a hole, and its final-state part is the rest, which is negative where the hole is better screened. Satellites, multiplets and vibrations are left out.", "method": "Plane-wave PAW DFT in VASP 6.6.1, in r²SCAN, RPBE and PBEsol, all on that one structure, with a cutoff of 450 eV, real-space projectors, Gaussian smearing of 0.15 eV, a shifted 3×3 mesh, and the Coulomb kernel cut off across the vacuum. The PAW files are Ru, C and H. Each energy is the difference of two self-consistent total energies, with and without the hole (ΔSCF). The hole is spherical and has no spin, and the rest of the core is frozen. The runs have no spin. The electron goes to the Fermi level. Our own classical correction, for a charge and its mirror image with the calculated dipole, takes out the repulsion of the hole's periodic images. Charges are Bader's, from critic2, and count the hole's own. They're only a rough guide to a shift, since a hole makes its atom's basin swell, and the border between two atoms of one element moves easily. So a species' gain of Bader electrons overstates what the hole draws from the slab, most of all where its atom is bonded to the surface. A bond here is a distance within about 0.4 Å of the sum of two covalent radii.", "scale": "The calculation gives only differences, so each functional is made to match one measured line of each element, which no shift depends on: C 1s at 290.84 eV in CH4 gas (as given by Wang and Chong, 2025); Ru 3d5/2 at 280 eV from the Fermi level in ruthenium (as given by the X-Ray Data Booklet).", "known_errors": "Our lab check was on faces of metals, clean and with atoms or small molecules. r²SCAN missed 19 measured shifts of the substrate's own top atoms by 0.07 eV on average, or 20% of their mean size (RPBE by 0.06 eV and PBEsol by 0.06 eV), and by 0.1 at most, and had the right sign in 15 of the 15 of 0.2 eV or more. It missed 34 binding energies by 0.20 eV on average, or 0.05% (RPBE by 0.26 eV and PBEsol by 0.27 eV), and by 0.7 at most. In a change of those from one species or surface to another it missed by 0.29 eV, or 23% of the changes' mean size. That met our own marks. On the molecules by which we chose the PAW files, r²SCAN's shifts differed on average from those of all-electron PySCF, whose whole core relaxes, by 0.05 eV for C (1%; 10 molecules; 0.03 eV in the final-state part alone) and 0.34 eV for Ru (5%; 3 molecules; 0.07 eV in the final-state part alone). In tests on Al, Cu or Ru, a line moved by 0.02 eV on average and 0.07 at most with the holes twice as far apart, at the same coverage (6 holes, in PBEsol); by 0.01 eV on average and 0.02 at most with a finer k-mesh (6 holes, in PBEsol); by 0.04 eV on average and 0.14 at most with a cutoff of 600 eV and exact projectors (6 holes, in r²SCAN). At the top of a tall species the holes' distance moved one by 0.11 eV. No thicker slab of a metal was tested. No shift of a surface species from a free molecule was checked against measurements, and such a one also has the error of the face's vacuum level. The lines are for this coverage, and include the field of the species in the other cells. In three PBEsol tests outside metals, a quarter of the coverage moved a line by 0.14 to 0.37 eV, or 14 to 27% of the species' change to the vacuum level. A line also depends on its structure: bonds 0.02 Å shorter moved one molecule's Hf 4f by 0.22 eV.", "substrate": {"about": "Its own lines are of a hole in a supercell of 96 atoms of the bulk crystal, at the slab's calculated lattice. The scales' crystals have lattices of their own, so even a pure metal's line can differ a little from the one that sets its scale.", "binding_energy_eV": {"Ru 3d5/2": {"r²SCAN": 279.99, "RPBE": 280.0, "PBEsol": 279.99}}, "clean_face's_work_function_eV": {"r²SCAN": 5.05, "RPBE": 4.87, "PBEsol": 5.17}, "work_function_with_the_species_in_r²SCAN_eV": 4.69}, "lines": [{"line": "C 1s", "atom": "C1", "which_is": "C in CH3, bonded to 3 H, and to 3 Ru of the surface", "atoms_like_it_with_itself": 1, "bond_lengths_ang": {"H": [1.12, 1.12, 1.12], "surface Ru": [2.28, 2.29, 2.29]}, "height_over_the_clean_face's_outermost_heavy_atom_ang": 1.7, "binding_energy_eV": {"r²SCAN": 284.09, "RPBE": 284.18, "PBEsol": 284.22}, "shifts": [{"from": "free CH4's C bonded to 4 H", "eV": {"r²SCAN": -1.7, "RPBE": -1.8, "PBEsol": -1.44}, "initial-state_part_in_r²SCAN_eV": 2.46, "final-state_part_in_r²SCAN_eV": -4.16}], "in_r²SCAN": {"bader_charge_without_and_with_the_hole_e": [-0.4, -1.2], "species'_gain_of_bader_electrons_with_the_hole": 0.67, "correction_for_the_hole's_images_already_included_eV": -0.01}}, {"line": "Ru 3d5/2", "atom": "Ru2", "which_is": "surface Ru bonded to 9 Ru, and to C of the species", "atoms_like_it_with_itself": 3, "bond_lengths_ang": {"Ru": "2.59 to 2.73", "species C": [2.28]}, "height_over_the_clean_face's_outermost_heavy_atom_ang": 0.0, "binding_energy_eV": {"r²SCAN": 279.77, "RPBE": 279.78, "PBEsol": 279.8}, "shifts": [{"from": "the substrate's own line", "eV": {"r²SCAN": -0.22, "RPBE": -0.21, "PBEsol": -0.19}, "initial-state_part_in_r²SCAN_eV": -0.17, "final-state_part_in_r²SCAN_eV": -0.05}], "in_r²SCAN": {"bader_charge_without_and_with_the_hole_e": [0.06, -0.22], "correction_for_the_hole's_images_already_included_eV": 0.0}}], "agreement_of_the_functionals": {"shifts_whose_sign_they_agree_on": 2, "shifts_whose_sign_they_disagree_on": 0, "their_mean_span": "0.19 eV, or 20% of the shifts' mean size"}, "clean_face's_top_atoms'_binding_energies_in_r²SCAN_eV": ["Ru bonded to 9 Ru, 0.0 Å deep: 279.65", "Ru bonded to 12 Ru, 2.0 Å deep: 280.16"], "structure": {"about": "In Å, with z along the outward normal. The atoms with lines are numbered, and the rest of the species and the slab's nearest atoms follow.", "cell_ang": [[10.788, 0.0, 0.0], [-5.394, 9.343, 0.0], [0.0, 0.0, 19.0]], "atoms": ["C1 0.00 0.00 0.00", "Ru2 -1.32 0.76 -1.69", "H 0.89 0.51 0.43", "H 0.00 -1.03 0.43", "H -0.89 0.51 0.44", "Ru 0.01 -1.54 -1.69", "Ru 1.34 0.76 -1.69", "Ru -1.34 -0.79 -3.77", "Ru 0.01 1.56 -3.77", "Ru -2.70 1.56 -3.77", "Ru -2.70 3.12 -1.72", "Ru 0.01 3.15 -1.72", "Ru -2.72 -1.58 -1.72", "Ru -4.05 0.77 -1.72", "Ru 2.73 -1.58 -1.72"]}, "run_times": ["the ground state of a slab in VASP, in PBEsol and then RPBE and then r²SCAN (68 atoms): 1,388 s on 16 vCPUs (AMD EPYC).", "a core hole of a slab in VASP, in PBEsol and then RPBE and then r²SCAN, 2 runs (68 atoms): 968 to 1,807 s each on 16 vCPUs (AMD EPYC)."]}